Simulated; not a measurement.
{"formula": "CaSi(PO4)2", "space_group": "C2/m", "property": "electronic permittivity and Born charges", "method": {"name": "HSE06 perturbation theory, with the ions held, on the structure from r²SCAN", "program": "dft", "known_error": "In our tests of HSE06 on 19 crystals without moments, the electronic permittivity was typically 2% from the measured one, and at worst 35% too low."}, "notes": ["The indices and the reflectance, at normal incidence, hold well below the gap and above the vibrations, and the polarisability is by Clausius and Mossotti's relation. A single permittivity is a mean over directions, and the single index and the reflectance follow from the mean electronic permittivity. The principal indices are listed lowest first, and the birefringence is their spread.", "Tensors have x along a and y in the plane of a and b, and a Born tensor is that of the atom at its site's listed position, with a row for each direction of the field. An element's sites are numbered in the structure's order.", "The structure's stability wasn't tested in HSE06.", "The remaining notes are on the crystal's structure and ground state.", "The gap in r²SCAN is typically 20 to 30% too narrow, by our tests."], "values": {"electronic_permittivity": 2.7, "refractive_index": 1.64, "principal_refractive_indices": [1.633, 1.646, 1.647], "birefringence": 0.014, "reflectance_below_the_gap": 0.059, "electronic_polarisability_Å3_per_formula_unit": 11.4, "electronic_permittivity_tensor": [[2.67, 0, -0.01], [0, 2.71, 0], [-0.01, 0, 2.71]], "born_charges_e": [{"site": "Ca", "mean": 2.53, "tensor": [[2.43, 0, 0.08], [0, 2.4, 0], [-0.21, 0, 2.75]]}, {"site": "Si", "mean": 4.21, "tensor": [[4.36, 0, -0.61], [0, 4.44, 0], [0.54, 0, 3.84]]}, {"site": "P", "mean": 3.59, "tensor": [[3.52, 0, 0.23], [0, 3.76, 0], [-0.17, 0, 3.5]]}, {"site": "O1", "mean": -1.73, "tensor": [[-2.41, 0, -0.76], [0, -1.17, 0], [-0.68, 0, -1.61]]}, {"site": "O2", "mean": -1.59, "tensor": [[-1.59, 0, 0.31], [0, -1.25, 0], [0.39, 0, -1.94]]}, {"site": "O3", "mean": -1.82, "tensor": [[-1.46, -0.67, 0.24], [-0.69, -2.38, 0.37], [0.15, 0.35, -1.62]]}]}, "structure": {"cell": {"a": 7.652, "b": 4.995, "c": 6.903, "beta": 93.08}, "sites": [["Ca", "2a", 0, 0, 0], ["Si", "2c", 0, 0, 0.5], ["P", "4i", 0.3628, 0, 0.7119], ["O", "4i", 0.2223, 0, 0.5475], ["O", "4i", 0.3015, 0, 0.9148], ["O", "8j", 0.0217, 0.2465, 0.313]], "relaxed_in": "r²SCAN", "starting_structure": "a calculated one from the Open Quantum Materials Database"}, "ground_state": {"method": "r²SCAN", "program": "dft", "energy_above_hull_meV_per_atom": 17, "magnetic_order": "none"}, "run_times": {"this_property": ["HSE06 single point (12 atoms, 24 k-points): 5 s on 16 vCPUs (AMD EPYC).", "HSE06 DFPT permittivity and Born charges with their ground state (12 atoms, 24 k-points, further k-points of its own for the field's response): 23 s on 16 vCPUs (AMD EPYC).", "Together these used 7.5 vCPU-minutes."]}}